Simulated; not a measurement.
{"formula": "CoNi", "space_group": "Pmmn", "property": "orbital make-up of the electronic states", "method": {"name": "r²SCAN, with Löwdin's projections of the states", "program": "our DFT code", "known_error": "In our tests on 61 crystals, our DFT code and VASP agreed within 0.05 eV on a centre and 1 point on a share nine times in ten, but another choice of orbitals often changes a share by 10 to 60% of itself, and typically moves a centre by 0.1 eV, or by 0.3 for an early metal's d and 0.7 for a metal's p."}, "notes": ["Our DFT code projects the states on free atoms' orbitals, made orthogonal by Löwdin's method, and our own script averages over energy, so counts and shares are approximate.", "A shell's centre is the mean energy of the middle 80% of its filled states, over all its element's atoms, and its marks are the means around their 10% and 90% points. Its count includes its share of the bonds, so a formally empty shell has one too.", "Energies are from the Fermi level, and states are counted down to −12 eV. A shell may have gaps between its marks, so its centre is a mean and needn't be a level. Weight in a distant band can pull a mark far out, and the centre too.", "Densities of states are of both spins, and are converged to about 5%, except beside narrow peaks and in dips. Those at the Fermi level are averaged over about 0.1 eV, so beside a steep edge they take in its tail.", "The rest of the states lies in shells that aren't named, such as most elements' outer s, or in no orbital, as between the atoms. Most metals' empty p shells aren't projected on, so their neighbours' counts and shares take in part of that weight.", "The remaining notes are on the crystal's structure and ground state.", "r²SCAN puts the magnetic metals Cr, Fe and Co too low in energy beside many of their compounds, so one that has been made can seem unstable, most of all where that element is among its competing phases.", "r²SCAN can give a metal moments that are too large, or that the real one lacks, and can choose the wrong order."], "values": {"filled_shells": {"Co 3d": {"electrons_per_atom": 7.7, "centre_eV": -2.93, "lower_mark_eV": -5.1, "upper_mark_eV": -1.0}, "Ni 3d": {"electrons_per_atom": 8.8, "centre_eV": -2.54, "lower_mark_eV": -4.6, "upper_mark_eV": -1.0}}, "states_at_the_fermi_level_per_eV_per_atom": 0.91, "mean_states_per_eV_per_atom_in_ranges_from_the_fermi_level": {"−1.5 to 0 eV": 1.28, "−0.3 to 0 eV": 0.73, "0 to 0.3 eV": 1.05, "0 to 1.5 eV": 0.98}, "shares_at_the_fermi_level_percent": {"Ni 3d": 50, "Co 3d": 39, "the rest": 11}, "states_at_the_fermi_level_per_eV_per_atom_of_its_element": {"Co 3d": 0.7, "Ni 3d": 0.9}}, "structure": {"origin_choice": 2, "cell": {"a": 2.462, "b": 3.977, "c": 4.325}, "sites": [["Co", "2a", 0.25, 0.25, 0.087], ["Ni", "2b", 0.25, 0.75, 0.4179]], "relaxed_in": "r²SCAN", "starting_structure": "a calculated one from the Alexandria database"}, "ground_state": {"method": "r²SCAN", "program": "our DFT code", "energy_above_hull_meV_per_atom": 35, "magnetic_order": "ferromagnetic"}, "notes_on_the_results": {"notes": ["Within 1.5 eV of the Fermi level the density of states, per eV and atom and averaged over about 0.1 eV, is highest (3.11) at the lower end of that range. Within 1.5 eV of the Fermi level it is lowest (0.37) at the upper end of that range.", "The remaining notes are on the crystal's structure and ground state.", "The crystal lies 35 meV per atom above another structure of this formula, one from our own calculations in space group Pmma."]}, "run_times": {"this_property": ["Our DFT code, r²SCAN single point with density of states (4 atoms, 1,008 k-points, 6,630-point k-mesh for the density of states, spin-polarised): 35 s on 16 vCPUs (Intel Xeon)."]}}